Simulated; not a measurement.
{"formula": "C22H13ClN2", "space_group": "P-1", "property": "effective masses", "method": {"name": "r²SCAN+rVV10 without spin–orbit coupling or phonons, as the bare bands' conductivity masses, averaged over each edge's carriers at 300 K", "program": "The DFT code and BoltzTraP2 26.3.1"}, "notes": ["A carrier's mass is the harmonic mean over directions.", "The distance to the next band is the least at one k-point, among the states within 0.1 eV of the edge.", "Values are capped at 50 mₑ. A heavier mass is only rough, and the interpolation's noise can make it far too light.", "Coordinates of k are in the reciprocal axes of the conventional cell.", "The remaining notes are on the crystal's structure and ground state.", "In a crystal of molecules, the gap in r²SCAN+rVV10 was typically 35 to 45% narrower than by G₀W₀ in our tests."], "structure": {"cell": {"a": 8.771, "b": 9.695, "c": 10.744, "alpha": 71.72, "beta": 81.68, "gamma": 63.86}, "sites": [["C", "2i", 0.0097, 0.2158, 0.3643], ["C", "2i", 0.0158, 0.5848, 0.1375], ["C", "2i", 0.0191, 0.8206, 0.166], ["C", "2i", 0.037, 0.0607, 0.7675], ["C", "2i", 0.0551, 0.2878, 0.8085], ["C", "2i", 0.071, 0.9644, 0.7066], ["C", "2i", 0.1038, 0.8574, 0.6318], ["C", "2i", 0.1589, 0.5645, 0.057], ["C", "2i", 0.1604, 0.8021, 0.0812], ["C", "2i", 0.1702, 0.6467, 0.4947], ["C", "2i", 0.1747, 0.1721, 0.2946], ["C", "2i", 0.1947, 0.1559, 0.1677], ["C", "2i", 0.2173, 0.53, 0.4275], ["C", "2i", 0.2294, 0.6748, 0.027], ["C", "2i", 0.271, 0.7327, 0.4805], ["C", "2i", 0.3159, 0.1493, 0.3582], ["C", "2i", 0.3527, 0.1183, 0.106], ["C", "2i", 0.3547, 0.5057, 0.344], ["C", "2i", 0.4074, 0.7116, 0.3901], ["C", "2i", 0.4449, 0.6005, 0.3239], ["C", "2i", 0.4742, 0.1092, 0.2974], ["C", "2i", 0.4928, 0.0937, 0.1709], ["H", "2i", 0.0381, 0.5016, 0.8392], ["H", "2i", 0.0862, 0.1771, 0.1156], ["H", "2i", 0.1636, 0.2742, 0.7427], ["H", "2i", 0.1419, 0.4627, 0.4402], ["H", "2i", 0.2161, 0.4611, 0.0192], ["H", "2i", 0.2173, 0.8858, 0.063], ["H", "2i", 0.3001, 0.1613, 0.4568], ["H", "2i", 0.3398, 0.66, 0.9631], ["H", "2i", 0.3652, 0.1113, 0.006], ["H", "2i", 0.3924, 0.4172, 0.2911], ["H", "2i", 0.3835, 0.9365, 0.8766], ["H", "2i", 0.4179, 0.9079, 0.6516], ["H", "2i", 0.4786, 0.7827, 0.3757], ["N", "2i", 0.0277, 0.6794, 0.5696], ["N", "2i", 0.2382, 0.8342, 0.5527], ["Cl", "2i", 0.3902, 0.4263, 0.7902]], "relaxed_in": "r²SCAN+rVV10", "starting_structure": "a measured one from the Crystallography Open Database"}, "values": {"electron_mass_mₑ": 4.6, "electron_masses_by_direction_mₑ": {"at 6° from c": 1.7, "at 19° from [1−10]": 16, "at 20° from [110]": "over 50"}, "electron_density_of_states_mass_mₑ": 5.2, "effective_density_of_conduction_states_at_300_K_per_cm3": 3e+20, "conduction_bottom_at": "zone-boundary point k = (0.5, 0, 0)", "distance_to_the_next_conduction_band_eV": 0.18, "hole_mass_mₑ": 3.2, "hole_masses_by_direction_mₑ": {"at 5° from [1−10]": 1.2, "at 18° from c": 7.4, "at 14° from [11−1]": "over 50"}, "hole_density_of_states_mass_mₑ": 4.9, "effective_density_of_valence_states_at_300_K_per_cm3": 2.7e+20, "valence_top_at": "zone-boundary point k = (0, 0.5, 0.5)", "distance_to_the_next_valence_band_eV": 0.21}, "ground_state": {"method": "r²SCAN+rVV10", "program": "dft", "energy_above_hull_meV_per_atom": 288, "magnetic_order": "none"}, "notes_on_the_results": {"notes": ["Electrons, whose edge lies at the zone-boundary point k = (0.5, 0, 0): 1.74 mₑ at 6° from c, 15.7 at 19° from [1−10] and 60 at 20° from [110], with a harmonic mean of 4.58. Their density-of-states mass, with all bands and valleys, is 5.24 mₑ. At the edge's own wavevector, the next band lies 0.35 eV higher. Among the states within 0.1 eV of the edge, that vertical distance falls to about 0.18 eV.", "Holes, whose edge lies at the zone-boundary point k = (0, 0.5, 0.5): 1.24 mₑ at 5° from [1−10], 7.42 at 18° from c and 83 at 14° from [11−1], with a harmonic mean of 3.16. Their density-of-states mass, with all bands and valleys, is 4.92 mₑ. At the edge's own wavevector, the next band lies 0.39 eV lower. Among the states within 0.1 eV of the edge, that vertical distance falls to about 0.21 eV.", "The remaining notes are on the crystal's structure and ground state.", "Its volume ends 6% smaller than in the measured structure from which it began. The calculation leaves out thermal and zero-point expansion."], "on_the_method": {"known_error": "We have no test on crystals of molecules or on bands as narrow as its electrons' and holes', whose masses depend strongly on the functional, and whose real carriers often hop as small polarons."}}, "run_times": {"this_property": ["r²SCAN+rVV10 single point with band energies, 5 runs (76 atoms, 18 k-points): from 16 s (bands at 42 k-points) to 87 s (bands at 320 k-points) on 16 vCPUs (AMD EPYC), summing to 4.9 min.", "BoltzTraP2, band interpolation and Boltzmann transport (76 atoms, 6 bands, 469 irreducible k-points): 4 s on 4 vCPUs (AMD EPYC).", "Together these used 79 vCPU-minutes."]}}